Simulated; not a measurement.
{"formula": "Sr2CuSi2O7", "space_group": "P-42_1m", "property": "pair of antisites", "of": {"defect": "Cu and Si on each other's sites", "charge": 0}, "method": {"name": "r²SCAN supercell, relaxed in a fixed cell", "program": "dft", "known_error": "It wasn't checked against measurement; in our tests larger cells changed it by up to 0.52 eV, and may change it by more where the two atoms aren't neighbours or leave their sites."}, "notes": ["Two nearby atoms of unlike elements, from among Cu, Si and Sr, were exchanged in an antiferromagnetic supercell of 96 atoms that repeats every 11.5 Å, and all atoms were relaxed in the fixed cell.", "Only the neutral defect was calculated, though in a crystal with a gap a charged one may cost less.", "The remaining notes are on the crystal's structure and ground state.", "r²SCAN can choose the wrong magnetic order, or give one to a crystal that really has none."], "caution": "The crystal's structure or ground state is in some doubt; see the notes after the results.", "values": {"energy_to_exchange_two_nearby_atoms_eV": 1.56}, "structure": {"cell": {"a": 8.126, "c": 5.048}, "sites": [["Sr", "4e", 0.1662, 0.6662, 0.4919], ["Cu", "2a", 0, 0, 0], ["Si", "4e", 0.3637, 0.8637, 0.0363], ["O", "2c", 0, 0.5, 0.8488], ["O", "4e", 0.3651, 0.8651, 0.7194], ["O", "8f", 0.081, 0.1931, 0.8219]], "relaxed_in": "r²SCAN", "starting_structure": "a calculated one from the Materials Project"}, "ground_state": {"method": "r²SCAN", "program": "dft", "energy_above_hull_meV_per_atom": 37, "magnetic_order": "antiferromagnetic"}, "notes_on_the_results": {"notes": ["The cheapest pair is Cu–Si (3.16 Å), whose exchange takes 1.56 eV.", "The mean distance to the atoms that were nearest to each site goes from 1.92 to 1.65 Å with Si on Cu's site (4 O) and from 1.63 to 2.08 Å with Cu on Si's site (4 O, which end at 1.78 to 2.79 Å). Those atoms are each site's nearest before the swap, and needn't be so afterwards. The distances that shorten by 0.4 Å or more, to under 3.6 Å, are 1 O–Sr from 4.03 to 3.55 Å, 1 Cu–O from 3.69 to 3.28 Å, 2 O–O from 3.40 to 2.74 Å, 1 O–O from 3.69 to 3.29 Å and 4 O–O from 4.07 to 3.56 Å. One O atom moves by 0.7 Å.", "The exchanged atoms' moments: Cu +0.6 μB, against −0.7 on its own site. Each is counted in a sphere whose size follows the atom's shortest bond, so part of a change can come from that. It has a net moment of 2.00 μB. The crystal's gap in r²SCAN is 1.39 eV, and the swap leaves 2.0 electrons in it, about 0.3 eV above the valence band. Further filled levels lie up to about 0.2 eV above the valence band.", "A learned potential (PET-OMat) finds the crystal itself ready to distort, which may be its own error, so DFT started from the undistorted crystal. Other minima weren't looked for, and one may be lower. Also relaxed: Cu–Sr (3.92 Å), 0.43 eV higher; Cu–Sr (3.97 Å), 1.16 eV higher; Si–Sr (3.63 Å), 4.66 eV higher; Si–Sr (3.23 Å), 5.11 eV higher; Si–Sr (3.43 Å), 5.73 eV higher; Si–Sr (3.56 Å), 8.25 eV higher.", "The remaining notes are on the crystal's structure and ground state.", "Without a U, the gap in r²SCAN of a compound with moments on an open d shell can be several times too narrow."]}, "run_times": {"this_property": ["The learned potential PET-OMat, relaxations of a supercell with an antisite pair (96 atoms, 7 defect positions): 2.2 min on 16 vCPUs (AMD EPYC).", "r²SCAN relaxation in a fixed cell, 10 runs (96 atoms, 9 k-points, spin-polarised): from 97 s (5 steps) to 8.7 min (24 steps) on 16 vCPUs (AMD EPYC), summing to 46 min.", "r²SCAN single point, 11 runs (spin-polarised): from 14 s (24 atoms, 64 k-points) to 2.3 min (96 atoms, 16 k-points) on 16 vCPUs (AMD EPYC), summing to 14 min.", "r²SCAN single point (24 atoms, 36 k-points, spin-polarised): 30 s on 4 vCPUs (AMD EPYC).", "Together these used 17 vCPU-hours.", "Its runs, timed or not, include those on the perfect crystal."]}}